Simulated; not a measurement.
{"formula": "LiRh", "space_group": "P-6m2", "property": "surface energy and work function", "of": {"face": "(0 0 0 1)", "termination": "half a plane of Li, with Rh at 2.16 Å beneath it as cut"}, "method": {"name": "r²SCAN on a slab", "program": "our DFT code", "known_error": "In our r²SCAN tests on four faces of Fe and Ni, work functions were 0.25 to 1.0 eV too low, and Fe's mean surface energy matched measurement; other magnets' are untested."}, "notes": ["The slab was started in the crystal's magnetic order, and no other was tried at the face.", "The surface stress is rough: in our test on one face of a metal, it went from 0.8 to 1.9 N/m with the mesh and the thickness.", "The moments are sizes, for each element's outermost atoms, however deep those lie. Each is within a sphere whose radius is about 0.4 of its atom's shortest bond, so a change in that bond at the face changes the value by that alone.", "The cut leaves half of one plane on each side, and a face that ends in a whole plane can have very different values.", "The cut breaks 49.5 Li–Rh (2.65 Å) and 33.0 Li–Li (2.65 Å) bonds per nm², for the two new faces together.", "The slab is bare and stoichiometric. A learned potential (PET-OMat) chose its cut and starting positions, from which r²SCAN relaxed it. A reconstruction may have been missed, and no other thickness was tried."], "caution": "The crystal's structure or ground state is in some doubt; see the notes after the results.", "structure": {"cell": {"a": 2.646, "c": 4.328}, "sites": [["Li", "1a", 0, 0, 0], ["Rh", "1d", "1/3", "2/3", 0.5]], "relaxed_in": "r²SCAN", "starting_structure": "a calculated one from the Materials Project", "slab": {"atoms": 16, "thickness_A": 17.3, "surface_cell": {"a": 2.65, "b": 4.58, "gamma": 90.0}}}, "values": {"surface_energy_J_per_m2": 1.28, "work_function_eV": 2.33, "tensile_surface_stress_averaged_over_directions_N_per_m": 1.9, "outer_atoms_move_out_from_slab_middle_A": {"Li": -0.27}, "moment_within_spheres_of_topmost_atoms_μB": {"Rh": {"least": 0.18, "greatest": 0.52}}, "their_moment_within_spheres_in_the_crystal_μB": {"Rh": 0.36}}, "ground_state": {"method": "r²SCAN", "program": "our DFT code", "energy_above_hull_meV_per_atom": 0, "magnetic_order": "antiferromagnetic", "kind_of_order_is_decided_in_this_method": false}, "repeats": [{"of": "a slab", "report": ["VASP repeated this slab, with its atoms where our DFT code left them. Its figures, with our DFT code's in brackets, are: surface energy 1.3 J/m² (1.28 J/m²); surface stress 2.2 N/m (1.9 N/m); work function 2.35 eV (2.33 eV).", "Its runs were for 2 slabs together."]}], "notes_on_the_results": {"notes": ["Relaxing forms new Li–Rh bonds of 2.86 Å in place of severed ones.", "The remaining notes are on the crystal's structure and ground state.", "The magnetic order is undecided, since the lowest states are too close to rank with confidence. DFT often gives a metal weak moments that the real one lacks, so this one's may not be real.", "The ground state leaves out spin–orbit coupling, which is strong on Rh, and can change or remove the moments, and with them the order and any gap."]}, "run_times": {"this_property": ["The learned potential PET-OMat, first guess at the structure, which DFT may not use (4 atoms): 8 s on 4 vCPUs (Intel Xeon).", "The learned potential PET-OMat, screening and relaxations of candidate slabs, 3 runs (at most 96 atoms): from 43 s (1 face) to 2.9 min (12 faces) on 16 vCPUs, summing to 4.5 min.", "Our DFT code, r²SCAN relaxation in a fixed cell, 3 runs (spin-polarised, cell with vacuum, 4 steps): from 28 s (20 atoms, 70 k-points) to 44 s (24 atoms, 56 k-points) on 16 vCPUs (AMD EPYC), summing to 1.7 min.", "Our DFT code, r²SCAN single point, 4 runs (spin-polarised): from 18 s (8 atoms, 2,016 k-points) to 48 s (16 atoms, 252 k-points, cell with vacuum) on 16 vCPUs (AMD EPYC), summing to 2.6 min.", "Our DFT code, r²SCAN single point, 2 runs (4 atoms, spin-polarised): 51 s (4,263 k-points) and 1.8 min (4,032 k-points) on 4 vCPUs (AMD EPYC).", "Together these used 2.5 vCPU-hours.", "These runs were for 3 cuts of its faces together."]}}